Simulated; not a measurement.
{"formula": "AlSiP", "space_group": "R3m", "property": "refractive index and optical absorption", "method": {"name": "r²SCAN by independent particles, moved to HSE06's gap, without excitons, local fields, phonons or spin–orbit coupling", "program": "dft", "known_error": "In our tests on 54 crystals with direct gaps over 1.2 eV, it missed the refractive index measured below the gap by 3% on average, while Abbe numbers were about a quarter too high, and absorption near the edge was often only half the measured."}, "notes": ["The onsets share the error of HSE06's gap. In our tests on 150 semiconductors to which it gave 1 to 4 eV, HSE06 missed the measured gap by 0.3 eV on average, and was up to about 1 eV too narrow in ionic ones.", "Coordinates of k are in the reciprocal axes of the conventional cell.", "The remaining notes are on the crystal's structure and ground state.", "The gap in r²SCAN is typically 20 to 30% too narrow, by our tests."], "structure": {"cell": {"a": 3.856, "c": 28.693}, "sites": [["Al", "3a", 0, 0, 0], ["Al", "3a", 0, 0, 0.4445], ["Si", "3a", 0, 0, 0.2194], ["Si", "3a", 0, 0, 0.9133], ["P", "3a", 0, 0, 0.1397], ["P", "3a", 0, 0, 0.3623]], "relaxed_in": "r²SCAN", "starting_structure": "a calculated one from the Alexandria database"}, "values": {"refractive_index_at_long_wavelengths": 2.97, "electronic_permittivity": 8.82, "refractive_index_at_589_nm": 3.27, "refractive_index_at_589_nm_by_polarisation": {"across c": 3.25, "along c": 3.32}, "birefringence_at_long_wavelengths": 0.064, "birefringence_at_589_nm": 0.068, "abbe_number": null, "onset_of_direct_absorption_at_1_per_μm_eV": 2.63, "onset_above_band_gap_eV": 0.88, "onset_of_direct_absorption_at_10_per_μm_eV": 3.12, "direct_absorption_at_589_nm_per_μm": 0, "efficiency_of_an_ideal_solar_cell_0.5_μm_thick_by_direct_absorption_percent": 5.2}, "ground_state": {"method": "r²SCAN", "program": "dft", "energy_above_hull_meV_per_atom": 61, "magnetic_order": "none"}, "notes_on_the_results": {"notes": ["Every transition is moved up by 0.33 eV, which makes the least direct gap 2.58 eV, as in HSE06. The band gap in HSE06 is 1.75 eV, and without phonons nothing is absorbed between the two.", "The transition across r²SCAN's least direct gap, at a point near k = (0, 0, 0.79), is allowed: its Kane energy 2|p|²/m is 1.65 eV, as a mean over polarisations (2.5 across c and 0.00 along c). That is summed over the 2 transitions within about 0.03 eV of the lowest.", "Some polarisation reaches 1 per μm at 2.60 eV, and at 2.94 eV all of them do, a spread of 0.34 eV. By axis, it is first reached at 2.60 eV across c and 2.94 eV along c. In between, the strongest absorption falls back to 1.3 per μm, at 2.88 eV.", "Up to 10 eV, the mean ε₂, smoothed, has a peak of 25 at 4.8 eV.", "The mean index rises by 0.3071 from 656 to 486 nm, for an Abbe number of 7.4, which doesn't count, since the crystal absorbs at or near those wavelengths.", "Sunlight (AM1.5G) offers 21.1 mA/cm² above the band gap of 1.75 eV, of which a film 500 nm thick on a mirror, with no reflection at its front, absorbs 4.0 by direct transitions. With only the radiative loss of a perfect absorber with that gap, a film's efficiency would be 5.2%. With so indirect a gap a real film also absorbs with a phonon's help, as silicon does, and could be far more efficient."]}, "run_times": {"this_property": ["HSE06 single point with band energies (6 atoms, 121 k-points, bands at 5 k-points): 20 s on 16 vCPUs (Intel Xeon).", "r²SCAN single point with independent-particle optics, 2 runs (6 atoms, 169 k-points): 4 s (1 k-point for the optics, 11 empty bands) and 47 s (25 empty bands) on 4 vCPUs (AMD EPYC).", "Together these used 8.7 vCPU-minutes."]}}